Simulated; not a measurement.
{"formula": "InAlF6", "space_group": "R-3", "property": "band gap under pressure", "method": {"name": "r²SCAN, from cells of slightly less and more volume with the shape and atoms relaxed, at 0 K", "program": "dft", "known_error": "In our tests of r²SCAN on nine mostly stiff crystals without moments, the gap's dE/d ln V was on average 1.0 eV from the measured one and its dE/dP 7 meV per GPa, though a soft crystal's error per GPa can be many times that."}, "notes": ["The remaining notes are on the crystal's structure and ground state.", "The gap of a halide in r²SCAN is typically 25 to 35% too narrow, by our tests."], "caution": "Some of these results are doubtful; see the notes after them.", "values": {"gap_slope_with_pressure_meV_per_GPa": null, "gap_slope_with_log_volume_eV": null, "least_direct_gap_slope_with_log_volume_eV": -1.93, "hydrostatic_bulk_modulus_GPa": 25.0}, "structure": {"cell": {"a": 5.067, "c": 13.488}, "sites": [["In", "3a", 0, 0, 0], ["Al", "3b", 0, 0, 0.5], ["F", "18f", 0.027, 0.3944, 0.2441]], "relaxed_in": "r²SCAN", "starting_structure": "a calculated one from the Alexandria database"}, "ground_state": {"method": "r²SCAN", "program": "dft", "energy_above_hull_meV_per_atom": 0, "band_gap_eV": 6.28, "magnetic_order": "none"}, "notes_on_the_results": {"notes": ["With 2% less and more volume (steps of 0.02 in ln V), and the shape and atoms relaxed, the pressure changes by +0.53 and −0.47 GPa, which is a bulk modulus of 25.0 GPa. Each 1% of volume changes a by 0.52% and c by −0.05%.", "The r²SCAN gap changes by +7 meV when squeezed and by −15 meV when stretched. Those make no single slope, as the top of the valence bands moves to another k-point when stretched. The squeezed side alone gives a dE/d ln V of −0.35 eV and the stretched side −0.77, and neither counts as a result.", "The least direct gap changes by +37 meV when squeezed and by −41 meV when stretched, so its dE/d ln V is −1.93 eV and its dE/dP is 77.5 meV per GPa."]}, "run_times": {"this_property": ["r²SCAN relaxation in a fixed cell, 5 runs (8 atoms, 432 k-points): from 4 s (1 step) to 9 s (4 steps) on 16 vCPUs (AMD EPYC), summing to 34 s.", "r²SCAN single point with band energies, 3 runs (8 atoms, 98 k-points): from 3 s (bands at 40 k-points) to 7 s (bands at 41 k-points) on 4 vCPUs (AMD EPYC), summing to 14 s.", "Together these used 10 vCPU-minutes."]}}